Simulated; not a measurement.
{"formula": "Na2CaP2O7", "space_group": "P-1", "property": "effective masses", "method": {"name": "r²SCAN without spin–orbit coupling or phonons, as the bare bands' conductivity masses, averaged over each edge's carriers at 300 K", "program": "The DFT code and BoltzTraP2 26.3.1", "known_error": "We have no test on bands as narrow as its holes', whose masses depend strongly on the functional, and whose real carriers often hop as small polarons, while in our tests the electrons' masses of 12 semiconductors were 8% off HSE06's."}, "notes": ["A carrier's mass is the harmonic mean over directions.", "The distance to the next band is the least at one k-point, among the states within 0.1 eV of the edge.", "Values are capped at 50 mₑ. A heavier mass is only rough, and the interpolation's noise can make it far too light.", "Coordinates of k are in the reciprocal axes of the conventional cell.", "The remaining notes are on the crystal's structure and ground state.", "The gap in r²SCAN is typically 20 to 30% too narrow, by our tests."], "values": {"electron_mass_mₑ": 0.54, "electron_masses_by_direction_mₑ": {"at 25° from [110]": 0.55, "across that direction": 0.54}, "electron_density_of_states_mass_mₑ": 0.53, "effective_density_of_conduction_states_at_300_K_per_cm3": 9.8e+18, "conduction_bottom_at": "Γ", "distance_to_the_next_conduction_band_eV": 1.96, "hole_mass_mₑ": 20, "hole_masses_by_direction_mₑ": {"at 7° from the normal to the bc plane": 9.9, "at 14° from b": 29, "at 15° from the normal to the ab plane": "over 50"}, "hole_density_of_states_mass_mₑ": 22, "effective_density_of_valence_states_at_300_K_per_cm3": 2.5e+21, "valence_top_at": "near k = (0.5, 0.2, 0.5)", "distance_to_the_next_valence_band_eV": 0.0}, "structure": {"cell": {"a": 5.393, "b": 7.084, "c": 8.847, "alpha": 68.86, "beta": 89.38, "gamma": 89.13}, "sites": [["Na", "2i", 0.2366, 0.3695, 0.0524], ["Na", "2i", 0.27, 0.2948, 0.4844], ["Ca", "2i", 0.2339, 0.7499, 0.2172], ["P", "2i", 0.2474, 0.6179, 0.6727], ["P", "2i", 0.2914, 0.9286, 0.8102], ["O", "2i", 0.0113, 0.4473, 0.2618], ["O", "2i", 0.1592, 0.1323, 0.7488], ["O", "2i", 0.1656, 0.7695, 0.9535], ["O", "2i", 0.2722, 0.8531, 0.6563], ["O", "2i", 0.2825, 0.6294, 0.4989], ["O", "2i", 0.4329, 0.0546, 0.1639], ["O", "2i", 0.4554, 0.5021, 0.7845]], "relaxed_in": "r²SCAN", "starting_structure": "a measured one from the Crystallography Open Database"}, "ground_state": {"method": "r²SCAN", "program": "dft", "energy_above_hull_meV_per_atom": 1, "magnetic_order": "none"}, "notes_on_the_results": {"notes": ["Holes, whose edge lies at a point near k = (0.5, 0.2, 0.5): 9.93 mₑ at 7° from the normal to the bc plane, 28.7 at 14° from b and 62 at 15° from the normal to the ab plane, with a harmonic mean of 19.8. Their density-of-states mass, with all bands and valleys, is 21.5 mₑ. At the edge's own wavevector, the next band lies 0.03 eV lower. Among the states within 0.1 eV of the edge, that vertical distance falls to zero."]}, "run_times": {"this_property": ["r²SCAN single point with band energies, 5 runs (24 atoms, 36 k-points): from 19 s (bands at 82 k-points) to 44 s (bands at 262 k-points) on 16 vCPUs, summing to 2.2 min.", "r²SCAN single point with band energies (24 atoms, 36 k-points, bands at 1 k-point): 16 s on 4 vCPUs (AMD EPYC).", "BoltzTraP2, band interpolation and Boltzmann transport (24 atoms, 7 bands, 607 irreducible k-points): 7 s on 4 vCPUs (Intel Xeon).", "Together these used 38 vCPU-minutes."]}}